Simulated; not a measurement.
{"formula": "Sr2CdZnO2Se2", "space_group": "P3m1", "property": "refractive index and optical absorption", "method": {"name": "r²SCAN by independent particles, moved to HSE06's gap, without excitons, local fields, phonons or spin–orbit coupling", "program": "dft", "known_error": "In our tests on 54 crystals with direct gaps over 1.2 eV, it missed the refractive index measured below the gap by 3% on average, while Abbe numbers were about a quarter too high, and absorption near the edge was often only half the measured."}, "notes": ["The onsets share the error of HSE06's gap. In our tests on 150 semiconductors to which it gave 1 to 4 eV, HSE06 missed the measured gap by 0.3 eV on average, and was up to about 1 eV too narrow in ionic ones.", "The remaining notes are on the crystal's structure and ground state.", "The gap of an oxide of Zn, Cd, In or tetravalent Sn in r²SCAN is often half the real one."], "caution": "Some of these results are doubtful; see the notes after them.", "values": {"refractive_index_at_long_wavelengths": 2.18, "electronic_permittivity": 4.76, "refractive_index_at_589_nm": 2.3, "refractive_index_at_589_nm_by_polarisation": {"across c": 2.35, "along c": 2.19}, "birefringence_at_long_wavelengths": 0.113, "birefringence_at_589_nm": 0.156, "abbe_number": null, "onset_of_direct_absorption_at_1_per_μm_eV": 2.66, "onset_above_band_gap_eV": 0.05, "onset_of_direct_absorption_at_10_per_μm_eV": 3.74, "direct_absorption_at_589_nm_per_μm": 0, "efficiency_of_an_ideal_solar_cell_0.5_μm_thick_by_direct_absorption_percent": 9.0}, "structure": {"cell": {"a": 4.071, "c": 12.198}, "sites": [["Sr", "1a", 0, 0, 0], ["Sr", "1b", "1/3", "2/3", 0.479], ["Cd", "1c", "2/3", "1/3", 0.7105], ["Zn", "1c", "2/3", "1/3", 0.21], ["O", "1c", "2/3", "1/3", 0.0558], ["O", "1c", "2/3", "1/3", 0.5362], ["Se", "1a", 0, 0, 0.2856], ["Se", "1b", "1/3", "2/3", 0.8091]], "relaxed_in": "r²SCAN", "starting_structure": "a calculated one from the Open Quantum Materials Database"}, "ground_state": {"method": "r²SCAN", "program": "dft", "energy_above_hull_meV_per_atom": 13, "magnetic_order": "none"}, "notes_on_the_results": {"notes": ["Every transition is moved up by 0.48 eV, which makes the least direct gap 2.61 eV, as in HSE06. That is also its band gap.", "The transition across r²SCAN's least direct gap, at Γ, is allowed: its Kane energy 2|p|²/m is 3.77 eV, as a mean over polarisations (5.7 across c and 0.00 along c). That is summed over the 2 transitions within about 0.03 eV of the lowest.", "Some polarisation reaches 1 per μm at 2.63 eV, and at 3.08 eV all of them do, a spread of 0.45 eV. By axis, it is first reached at 2.63 eV across c and 3.08 eV along c.", "Up to 10 eV, the mean ε₂, smoothed by 0.1 eV, has peaks of 6.1 at 5.2 eV, 7.2 at 6.2 eV, 8.3 at 7.0 eV and 6.8 at 7.9 eV.", "The mean index rises by 0.1262 from 656 to 486 nm, for an Abbe number of 10.3, which doesn't count, since the crystal absorbs at or near those wavelengths.", "Sunlight (AM1.5G) offers 5.0 mA/cm² above the band gap of 2.61 eV, of which a film 500 nm thick on a mirror, with no reflection at its front, absorbs 4.2. With only the radiative loss of a perfect absorber with that gap, a film's efficiency would be 9.0%.", "Spin–orbit coupling, which is left out, narrows the least direct gap by 0.14 eV, and may move the onsets by as much."]}, "run_times": {"this_property": ["HSE06 single point (8 atoms, 72 k-points): 10 s on 16 vCPUs (AMD EPYC).", "r²SCAN single point with independent-particle optics (8 atoms, 144 k-points, 92 bands, k·p interpolation between the k-points): 26 s on 4 vCPUs (AMD EPYC).", "r²SCAN single point with independent-particle optics (8 atoms, 144 k-points, 1 k-point for the optics, 24 empty bands): 26 s on 4 vCPUs (Intel Xeon).", "Together these used 6.1 vCPU-minutes."]}}